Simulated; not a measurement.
{"formula": "InSiTe", "space_group": "R-3m", "property": "electronic permittivity and Born charges", "method": {"name": "HSE06 perturbation theory, with the ions held, on the structure from r²SCAN+rVV10", "program": "dft", "known_error": "In our tests of HSE06 on 19 crystals without moments, the electronic permittivity was typically 2% from the measured one, and at worst 35% too low."}, "notes": ["Those differ slightly, which adds to the error of any difference between the runs, and can by itself fail a check.", "The indices and the reflectance, at normal incidence, hold well below the gap and above the vibrations, and the polarisability is by Clausius and Mossotti's relation. A single permittivity is a mean over directions, and the single index and the reflectance follow from the mean electronic permittivity. The principal indices are listed lowest first, and the birefringence is their spread.", "Tensors have x along a and y in the plane of a and b, and a Born tensor is that of the atom at its site's listed position, with a row for each direction of the field.", "The structure's stability wasn't tested in HSE06.", "The values leave out spin–orbit coupling.", "The remaining notes are on the crystal's structure and ground state.", "Without spin–orbit coupling, a narrow gap in r²SCAN+rVV10 of a compound of Sb, Te, Hg or Tl can be too wide as well as too narrow.", "With spin–orbit coupling a gap in r²SCAN+rVV10 is usually too narrow, so it needn't be nearer the real one than the gap without."], "caution": "Some of these results are doubtful; see the notes after them.", "values": {"electronic_permittivity": 9.14, "refractive_index": 3.02, "principal_refractive_indices": [2.871, 3.095, 3.095], "birefringence": 0.224, "reflectance_below_the_gap": 0.253, "electronic_polarisability_Å3_per_formula_unit": 15.6, "electronic_permittivity_tensor": [[9.58, 0, 0], [0, 9.58, 0], [0, 0, 8.24]], "born_charges_e": [{"site": "In", "mean": 2.02, "tensor": [[2.39, 0, 0], [0, 2.39, 0], [0, 0, 1.3]]}, {"site": "Si", "mean": -0.17, "tensor": [[-0.13, 0, 0], [0, -0.13, 0], [0, 0, -0.24]]}, {"site": "Te", "mean": -1.85, "tensor": [[-2.25, 0, 0], [0, -2.25, 0], [0, 0, -1.05]]}]}, "structure": {"cell": {"a": 4.104, "c": 36.788}, "sites": [["In", "6c", 0, 0, 0.2463], ["Si", "6c", 0, 0, 0.1761], ["Te", "6c", 0, 0, 0.3799]], "relaxed_in": "r²SCAN+rVV10", "starting_structure": "a guess, made by putting other elements into a structure that a learned potential had relaxed, and scaling its cell"}, "ground_state": {"method": "r²SCAN+rVV10", "program": "dft", "energy_above_hull_meV_per_atom": 100, "magnetic_order": "none"}, "notes_on_the_results": {"notes": ["The field's k-mesh was a little too coarse. So HSE06's response is corrected by two thirds of the change that r²SCAN shows from that mesh to a converged one, since HSE06's electronic permittivity changed by about that share in our tests. Uncorrected, the mean electronic permittivity is 8.86.", "Where the gap without exact exchange is narrow or closed, as it is here, HSE06's electronic permittivity can be far off.", "The remaining notes are on the crystal's structure and ground state.", "The crystal's relaxation moved far from the starting structure."]}, "run_times": {"this_property": ["HSE06 single point (6 atoms, 64 k-points): 13 s on 16 vCPUs (Intel Xeon).", "HSE06 DFPT permittivity and Born charges with their ground state (6 atoms, 64 k-points): 9.1 min on 32 vCPUs (AMD EPYC).", "r²SCAN DFPT permittivity and Born charges with their ground state (6 atoms, 64 k-points): 2.0 min on 4 vCPUs (AMD EPYC).", "r²SCAN DFPT permittivity and Born charges with their ground state (6 atoms, 256 k-points, further k-points of its own for the field's response): 61 s on 16 vCPUs (AMD EPYC).", "Together these used 5.3 vCPU-hours."]}}